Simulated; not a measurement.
{"formula": "Si", "crystal": "Si", "space_group": "Fd-3m", "property": "how much a point defect lowers the lattice thermal conductivity", "of": {"defect": "Ag on Si's site", "site": "8a (0.125, 0.125, 0.125)", "charge": 1, "unpaired_electrons": 0, "guest's_distance_from_that_site_in_r²SCAN_Å": 0.11, "masses_amu": {"Ag": 107.9, "Si": 28.1}, "1e20_per_cm3_as_percent_of_the_atoms": 0.2}, "series": ["Defects on Si's site in Si, at a charge of +1, as scatterers of heat", "Ag on Si's site in Si, at each charge, as a scatterer of heat", "Ag on Si's site in different crystals, at a charge of +1, as a scatterer of heat"], "method": {"programs": "VASP 6.6.1 for the forces, phono3py 4.13 for three-phonon scattering and the Boltzmann equation, FourPhonon 1.3 for four-phonon scattering, and our own scripts for the sum over the three lowest branches, isotope scattering (by Tamura's formula), relaxations, force constants and T-matrix", "steps": ["The defect's spin and starting structure were taken from a separate search of ours in VASP, among several structures.", "It was relaxed in r²SCAN in supercells of 64 and 216 sites, and from r²SCAN's structure in HSE06 and in PBEsol in 64, each at that method's own lattice constants, in a uniform background charge. Since one k-point can distort a defect in the small supercell, r²SCAN relaxed it there with 4 symmetric ones, and the force that one alone then leaves was taken out of the other two methods' relaxations. Its distances and stretching constants are given for the large supercell in r²SCAN, and for the small one in the other two.", "In each of those, force constants were calculated for the guest and its first neighbours, and for any far-moved or spin-bearing atoms and their neighbours, by moves of ±0.02 Å, with symmetry used for equivalent atoms. In r²SCAN's small supercell that was done for the nearest 17 atoms, out to about the second neighbours, and every method takes the outer ones' part from there. HSE06 and PBEsol take the change from the small supercell to the large one from r²SCAN. Further out, to about 11 Å, the change in the force constants comes from the defect's strain and the pure crystal's third-order constants.", "Each phonon's rate of scattering is the T-matrix's, which holds to all orders for one defect in an endless crystal (after Mingo and others, 2010). It's averaged over the defect's orientations, multiplied by the concentration, and added to the phonon's other rates. A rate that is given for a frequency is a weighted mean over the phonons within about 12% of it, each scaled to it as the fourth power (or within about 20% and as the square, for the pure crystal's). So near a sharp resonance it can be far from the rate at that very frequency. Mass and bonds interfere, so their separate parts don't add up to the whole. A resonance here is a frequency at which one scattering channel's phase shift rises through an odd multiple of π/2, where that channel scatters as strongly as it can. It may be sharp or very broad, and is counted only if the shift goes on by at least 0.1π before it falls back. The shifts are found with the crystal's spectrum smoothed over about 0.2% of its highest frequency, so a resonance that needs a sharper feature of that spectrum, such as a flat band's edge, isn't counted. In 200 tests on coarser grids of frequencies and wavevectors, 96% gave the same result within 3%. In the others the lowest resonance moved by up to 60%, or was found on only one grid.", "The pure crystal was relaxed in each method, at 0 K and with no thermal expansion. HSE06's was relaxed in r²SCAN with the hybrid's change in the forces and stress added, as found in a supercell of 64 atoms.", "Its harmonic force constants come from moving each atom by ±0.02 Å, in r²SCAN in a supercell of 216 atoms. HSE06's and PBEsol's are those, plus the method's own difference from r²SCAN in 64 atoms. Each supercell has one k-point, away from Γ, and a cutoff of 420 eV.", "Its third- and fourth-order constants were fitted to the forces in small, randomly shaken supercells, in r²SCAN and in PBEsol. HSE06 has no fit of its own. It takes r²SCAN's, with the third order multiplied by 1.02, the ratio of the two methods' cubic forces in one shaken supercell.", "The conductivity is the lattice's alone, with three-phonon, four-phonon and natural isotope scattering, and is a mean over directions unless one is named. Relaxation times were summed over a mesh of 29,791 wavevectors, except in the three lowest branches, which our own script summed over 6,000 distinct ones that crowd towards Γ. There the three- and four-phonon rates are interpolated, with the three-phonon ones near Γ calculated on meshes two and four times as fine. For longer waves than were calculated, both are taken to fall as the square of the frequency. What the full solution of the Boltzmann equation adds to the relaxation times' result was taken from a mesh of 9,261 wavevectors, and the tunnelling between branches was added."], "known_error": "This method missed our pass mark against measurements at 300 K. For 11 impurities that give few free carriers, r²SCAN's added thermal resistivity is typically off by a factor of 1.6, either way, where the mark was 1.5. The worst three are off by 2.5 to 3, and the conductivity itself typically by 22%. Of 21 pairs of their samples that differ clearly, 15 are in the right order. A twelfth impurity gave no result. It's much worse for dopants that give free carriers. For five in Si, 3C-SiC and GaN, the measured added resistivity is typically four times r²SCAN's, and can be far more, probably because the carriers' own scattering is left out. So these values aren't those of a crystal with that many free carriers. The change in the force constants is cut off beyond the nearest atoms, in every method alike. Against r²SCAN's own forces for a frozen sound wave, on ten dopants, that put the bonds' part of the scattering off by about 10% in the middle of the acoustic band, and by a typical factor of 1.5 (2.7 at worst) at the lowest frequencies tested, either way. Against published calculations of 12 defects, r²SCAN's added resistivity is within 40% for nine. For three shallow dopants it's about two to four times smaller than theirs, which we haven't explained."}, "results": {"r²SCAN": {"mean_conductivity_at_300_K_without_free_carriers_W_per_m_K": {"pure": 159, "1e17 per cm³": 156, "1e18 per cm³": 140, "1e19 per cm³": 95.3, "1e20 per cm³": 37.3, "1e21 per cm³": 9.64}, "defects_per_cm3_that_lower_it_by": {"a tenth": 7.9e+17, "half": 1.8e+19}, "with_1e20_defects_per_cm3": {"fall_at_300_K_percent": 76, "added_thermal_resistivity_at_300_K_m_K_per_kW": 20, "conductivity_at_300_K_with_part_of_the_scattering_W_per_m_K": {"the change of mass alone": 76.3, "the change of the bonds alone": 44.2}, "other_conductivities_W_per_m_K": {"at 200 K": {"pure": 285, "with_defects": 46.7}, "at 400 K": {"pure": 110, "with_defects": 32.1}, "at 600 K": {"pure": 67.1, "with_defects": 25.2}, "with boundaries that limit free paths to 20 nm, at 300 K": {"pure": 17.9, "with_defects": 11.5}, "with boundaries that limit free paths to 100 nm, at 300 K": {"pure": 46.2, "with_defects": 18.7}, "with boundaries that limit free paths to 1000 nm, at 300 K": {"pure": 95.0, "with_defects": 23.8}}, "below_which_half_of_the_heat_is_carried_by_relaxation_times_at_300_K": {"frequency_THz": {"pure": 3.1}, "free_path_nm": {"pure": 370}}, "mean_scattering_rates_of_phonons_at_300_K_per_ns": {"1 THz": {"by_the_defects": 4.2, "by_their_mass_alone": 0.25, "by_their_bonds_alone": 2.4, "in_the_pure_crystal": 0.95}, "1.5 THz": {"by_the_defects": 470, "by_their_mass_alone": 1.6, "by_their_bonds_alone": 27, "in_the_pure_crystal": 2.5}, "2 THz": {"by_the_defects": 190, "by_their_mass_alone": 8.4, "by_their_bonds_alone": 350, "in_the_pure_crystal": 5.5}, "3 THz": {"by_the_defects": 290, "by_their_mass_alone": 240, "by_their_bonds_alone": 190, "in_the_pure_crystal": 14}, "4 THz": {"by_the_defects": 160, "by_their_mass_alone": 93, "by_their_bonds_alone": 170, "in_the_pure_crystal": 41}, "6 THz": {"by_the_defects": 150, "by_their_mass_alone": 57, "by_their_bonds_alone": 130, "in_the_pure_crystal": 53}}}, "lowest_resonance": {"frequency_THz": 1.5}, "the_guest's_neighbours": [{"to": "1 Si", "distance_Å": 2.41, "stretching_constant_eV_per_Å2": 6.0}, {"to": "2 Si", "distance_Å": 2.46, "stretching_constant_eV_per_Å2": 4.3}, {"to": "1 Si", "distance_Å": 2.5, "stretching_constant_eV_per_Å2": 3.6}], "Si's_neighbours_in_the_pure_crystal": [{"to": "4 Si", "distance_Å": 2.36, "stretching_constant_eV_per_Å2": 7.8}], "principal_stiffnesses_against_moving_that_atom_alone_eV_per_Å2": {"Ag": [5.4, 6.0, 10.2], "Si in the pure crystal": [13.8, 13.8, 13.8]}}, "HSE06": {"no_result": "By the symmetry of its structure in HSE06, some of the guest's principal stiffnesses should be equal, but they came out 72% apart. So the force constants that HSE06 takes from r²SCAN don't fit that structure, and no values are given."}, "PBEsol": {"no_result": "By the symmetry of its structure in PBEsol, some of the guest's principal stiffnesses should be equal, but they came out 63% apart. So the force constants that PBEsol takes from r²SCAN don't fit that structure, and no values are given."}}, "agreement": "Fewer than two methods gave a result, so there's nothing to compare.", "structure": {"host": {"cell_in_Å": {"r²SCAN": {"a": 5.44}, "HSE06": {"a": 5.432}, "PBEsol": {"a": 5.436}}, "sites_in_r²SCAN": [["Si", "8a", 0.125, 0.125, 0.125]], "origin_choice": 2, "starting_structure": "a measured one from the Crystallography Open Database"}, "the_guest's_place_in_r²SCAN_as_fractions_of_the_cell": [0.126, 0.139, 0.139], "nearby_atoms_in_r²SCAN_in_Å_from_the_guest_with_x_along_a_and_y_in_the_plane_of_a_and_b": [["Ag", 0.0, 0.0, 0.0], ["Si", -1.56, 1.3, 1.31], ["Si", 1.51, -1.49, 1.24], ["Si", 1.51, 1.24, -1.49], ["Si", -1.45, -1.44, -1.44], ["Si", -0.04, 2.6, 2.6], ["Si", 0.0, 2.59, -2.74], ["Si", 0.0, -2.74, 2.59], ["Si", 2.74, 2.64, -0.06], ["Si", 2.74, -0.06, 2.64], ["Si", 0.01, -2.75, -2.75], ["Si", -2.8, -0.06, 2.7], ["Si", -2.8, 2.69, -0.06], ["Si", -2.75, -2.79, -0.04], ["Si", -2.75, -0.04, -2.78], ["Si", 2.8, -0.1, -2.85], ["Si", 2.8, -2.85, -0.1]]}, "notes": {"on all the methods": ["These values are for this defect alone, spread at random, with no clusters or precipitates. The higher concentrations may be far more than the crystal can dissolve.", "A charged defect comes with free carriers or with other defects that balance its charge, and their own scattering is left out, as is any heat that carriers conduct. For a shallow dopant, the free carriers can scatter more than the dopant does.", "Spin–orbit coupling is left out.", "In r²SCAN, the added resistivity at 1e20 per cm³ changes by 2.9% without the finest mesh of wavevectors, by relaxation times, and by 8.6% if the second neighbours' own force constants come from the strain alone.", "The pure crystal's own force constants and scattering rates were calculated once beforehand, in 83 core-hours, which the runs below leave out.", "VASP prints its BRMIX warning once in a charged cell's first, rough run, since that starts from neutral atoms' density. That one is harmless."], "on r²SCAN": ["Its highest filled level lies only 0.32 eV below the lowest empty one of that spin. The force constants are sensitive to that gap, and phonons may also scatter by exciting the electrons, which is left out."]}, "run_times": ["r²SCAN relaxation in VASP, 5 runs (64 to 216 atoms): 297 to 1,676 s each on 32 vCPUs (AMD EPYC, Intel Xeon).", "r²SCAN relaxation in VASP (64 atoms): 63 s on 16 vCPUs (AMD EPYC).", "r²SCAN force constants in VASP, 3 runs (64 atoms): 150 to 2,002 s each on 16 vCPUs (AMD EPYC, Intel Xeon).", "the change in the force constants, and the supercell's stability, 7 runs: 1 to 2 s each on 4 vCPUs (AMD EPYC, Intel Xeon).", "r²SCAN force constants in VASP, 4 runs (216 atoms): 841 to 1,545 s each on 32 vCPUs (AMD EPYC, Intel Xeon).", "the T-matrix, and the Boltzmann equation in phono3py, 3 runs: 335 to 442 s each on 16 vCPUs (AMD EPYC, Intel Xeon).", "the scattering's phase shifts, for any resonances, 3 runs: 80 to 100 s each on 16 vCPUs (AMD EPYC, Intel Xeon).", "HSE06 relaxation in VASP, 2 runs (64 atoms): 382 to 605 s each on 16 vCPUs (AMD EPYC, Intel Xeon).", "HSE06 force constants in VASP, 2 runs (64 atoms): 1,173 to 1,738 s each on 16 vCPUs (AMD EPYC, Intel Xeon).", "PBEsol relaxation in VASP, 2 runs (64 atoms): 74 to 94 s each on 16 vCPUs (AMD EPYC).", "PBEsol force constants in VASP, 2 runs (64 atoms): 169 to 203 s each on 16 vCPUs (AMD EPYC)."]}